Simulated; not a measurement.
{"formula": "Rb5NaAs2", "space_group": "P6_3/mmc", "property": "electric field gradients and quadrupole couplings", "method": {"name": "r²SCAN+rVV10", "program": "dft", "known_error": "In our tests on 74 crystals, 83 quadrupole couplings of various elements lay typically 10% from the measured ones, and within 25% four times in five, though small ones can be far off."}, "notes": ["The gradients are for atoms at rest. Vzz is the tensor's principal value of largest size. A coupling is the size of eQVzz/h, for the isotope's tabulated quadrupole moment Q (Stone, IAEA, INDC(NDS)-0833, 2021). A site's number counts its element's sites in the structure's order."], "caution": "The crystal's structure or ground state is in some doubt; see the notes after the results.", "structure": {"cell": {"a": 6.074, "c": 20.673}, "sites": [["Rb", "2c", "1/3", "2/3", 0.25], ["Rb", "4e", 0, 0, 0.1237], ["Rb", "4f", "1/3", "2/3", 0.0519], ["Na", "2d", "1/3", "2/3", 0.75], ["As", "4f", "1/3", "2/3", 0.6177]], "relaxed_in": "r²SCAN+rVV10", "starting_structure": "a calculated one from the Alexandria database"}, "values": {"sites": {"Rb1": {"Vzz_1e21_V_per_m2": -1.32, "asymmetry": 0.0, "isotope": "87Rb", "quadrupole_coupling_size_MHz": 4.27, "highest_NQR_line_MHz": 2.13}, "Rb2": {"Vzz_1e21_V_per_m2": 9.48, "asymmetry": 0.0, "isotope": "87Rb", "quadrupole_coupling_size_MHz": 30.6, "highest_NQR_line_MHz": 15.3}, "Rb3": {"Vzz_1e21_V_per_m2": -2.2, "asymmetry": 0.0, "isotope": "87Rb", "quadrupole_coupling_size_MHz": 7.1, "highest_NQR_line_MHz": 3.55}, "Na": {"Vzz_1e21_V_per_m2": -3.88, "asymmetry": 0.0, "isotope": "23Na", "quadrupole_coupling_size_MHz": 9.76, "highest_NQR_line_MHz": 4.88}, "As": {"Vzz_1e21_V_per_m2": 2.49, "asymmetry": 0.0, "Vzz_axis": "along c (towards a neighbouring Na)", "isotope": "75As", "quadrupole_coupling_size_MHz": 18.7, "highest_NQR_line_MHz": 9.36}}}, "ground_state": {"method": "r²SCAN+rVV10", "program": "dft", "energy_above_hull_meV_per_atom": 39, "magnetic_order": "none"}, "notes_on_the_results": {"notes": ["By Löwdin's projections, As's p orbital along the axis of Vzz holds 1.52 electrons, and the two across it 1.59 each on average. These counts move charge from anions to cations, so they compare only between sites with like neighbours, and to about 0.03 electron. In our tests an imbalance of under 0.2 electron followed the gradient poorly.", "The remaining notes are on the crystal's structure and ground state.", "In r²SCAN+rVV10, a gap as narrow as this crystal's is often half the real one, or less."]}, "run_times": {"this_property": ["r²SCAN+rVV10 single point with electric field gradients (16 atoms, 72 k-points): 52 s on 4 vCPUs (Intel Xeon).", "r²SCAN+rVV10 single point (16 atoms, 72 k-points): 76 s on 4 vCPUs (Intel Xeon).", "Together these used 8.5 vCPU-minutes."]}}